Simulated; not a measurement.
{"formula": "RhVO4", "space_group": "Pnc2", "property": "relaxed structure and formation energy", "method": {"name": "r²SCAN", "program": "dft", "known_error": "On oxides and halides in our tests, it missed measured formation enthalpies by 0.07 eV per atom and volumes by 1% on average. Its competing phases and elements may have used any of our builds. Put on one zero, their energies agreed within 0.13 meV per atom in nine of ten, but about one magnetic run in fifty ended in another state."}, "notes": ["A learned potential took the relaxation's first steps, and DFT finished it. No distortion of lower symmetry was looked for, except any that an order of spins or orbitals brings, so the crystal may be unstable against one.", "The hull is built from a list of measured and predicted phases of these elements, in the same method. Most of those were relaxed by a learned potential and then loosely by DFT, which in a few left the potential's cell as it was.", "In our tests the cohesive energies of 22 transition metals missed by 0.4 eV per atom on average, and a compound carries its elements' errors in proportion.", "A label such as O1 counts that element's sites, in the structure's order.", "The formation energy is relative to fcc Rh, bcc V and O₂ molecules."], "caution": "Some of these results are doubtful; see the notes after them.", "structure": {"cell": {"a": 4.894, "b": 4.381, "c": 5.618}, "sites": [["Rh", "2a", 0, 0, 0], ["V", "2b", 0.5, 0, 0.3339], ["O", "4c", 0.1913, 0.2243, 0.2587], ["O", "4c", 0.3425, 0.7425, 0.5223]], "relaxed_in": "r²SCAN", "before_relaxation": {"source": "a calculated one from the Alexandria database", "space_group": "Pnc2", "cell": {"a": 4.994, "b": 4.453, "c": 5.637}, "sites": [["Rh", "2a", 0, 0, 0], ["V", "2b", 0.5, 0, 0.3221], ["O", "4c", 0.1883, 0.2247, 0.2612], ["O", "4c", 0.3443, 0.7391, 0.5226]]}}, "values": {"formation_energy_eV_per_atom": -1.845, "energy_above_hull_meV_per_atom": 12, "cohesive_energy_eV_per_atom": 5.42, "band_gap_eV": 0.24, "gap_is_direct": false, "least_direct_gap_eV": 0.64, "density_g_per_cm3": 6.01, "volume_Å3_per_atom": 10.04, "magnetic_order": "none", "dimensions_of_bonding": 3, "is_polar": true, "nearest_neighbours_Å": {"V–O": 1.73, "Rh–O": 1.99}, "neighbours": {"Rh": "6 O (4 at 1.99 and 2 at 2.04 Å) [RhO₆ octahedron, angles 80 to 97°]", "V": "6 O (2 at 1.73, 2 at 1.85 and 2 at 2.19 Å) [VO₆ octahedron, uneven bonds, angles 74 to 104°]", "O1": "1 V at 1.85 Å and 2 Rh at 1.99 and 2.04 Å", "O2": "2 V at 1.73 and 2.19 Å and 1 Rh at 1.99 Å"}, "shortest_distances_of_other_pairs_Å": {"Rh–V": 3.08, "Rh–Rh": 3.56, "V–V": 3.56}, "lowest_mixture_of_other_formulas": [{"formula": "V2O5", "space_group": "P4/n", "share_of_atoms": 0.583, "formation_energy_eV_per_atom": -2.478, "structure_is_from": "our own calculations"}, {"formula": "Rh2O3", "space_group": "Pbca", "share_of_atoms": 0.417, "formation_energy_eV_per_atom": -0.894, "structure_is_from": "the Materials Project"}], "energy_above_that_mixture_meV_per_atom": -27}, "notes_on_the_results": {"notes": ["With a gap as narrow as this crystal's, r²SCAN can put the wrong valley lowest, as it does in Ge.", "Through its 6 O, Rh shares edges with 2 V, and corners with 4 Rh (Rh–O–Rh 124°) and 4 V. Through its 6 O, V shares edges with 2 Rh, and corners with 4 Rh and 4 V (V–O–V 131°).", "The crystal lies 12 meV per atom above another structure of this formula, one from our own calculations in space group Cmcm. That structure has a formation energy of −1.857 eV per atom and 12.0 Å³ per atom, and is listed with 12 atoms in its primitive cell. On its own mesh of k-points, that structure's gap is 0.8 eV in r²SCAN (a full calculation, which looks between those k-points, may find it up to 1 eV narrower, or closed).", "The V₂O₅ in the mixture lies 12 meV per atom below a measured form, which is in space group Pmmn (COD 2020756).", "No lower state came from starting with parallel spins.", "The band gap is indirect, from the zone-boundary point k = (0.5, 0, 0) to a point near k = (0.12, 0.5, 0.5). The least direct gap lies at the zone-boundary point k = (0.5, 0, 0). Here k is in the reciprocal axes of the conventional cell.", "In r²SCAN, a gap as narrow as this crystal's is often half the real one, or less."]}, "run_times": {"relaxation_and_ground_state": ["The learned potential PET-OMat, first guess at the structure, which DFT may not use (12 atoms): 14 s on 4 vCPUs (AMD EPYC).", "r²SCAN single point, 6 runs (12 atoms): from 6 s (96 k-points, light settings) to 17 s (384 k-points) on 4 vCPUs (AMD EPYC), summing to 75 s.", "r²SCAN relaxation (12 atoms, 160 k-points, 7 steps): 22 s on 4 vCPUs (AMD EPYC).", "r²SCAN single point with band energies (12 atoms, 200 k-points, bands at 191 k-points): 13 s on 16 vCPUs (AMD EPYC).", "r²SCAN single point with band energies, 2 runs (12 atoms, 200 k-points): 15 s (bands at 43 k-points) and 15 s (bands at 32 k-points) on 4 vCPUs (AMD EPYC).", "Together these used 13 vCPU-minutes."]}}